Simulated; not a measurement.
{"material": "amorphous Sb₂₁Si₅Se₇₄", "family": "chalcogenide glasses", "design": {"Ge": 0, "As": 0, "Sb": 21, "Si": 5, "Ga": 0, "chalcogens": {"Se": 100}}, "nominal_atomic_percent": {"Sb": 21, "Si": 5, "Se": 74.0}, "method": "Two learned potentials were used, both NEPs fitted to r²SCAN-D3. The second is the first, fitted further with 1,739 structures of Sb with S, Se or Te. The first cooled 16 melts of about 400 atoms from 1400 K at 0.5 K/ps in LAMMPS. The second cooled 16 melts of about 400 atoms from 1400 K at 0.5 K/ps in LAMMPS. The melts were cooled under 0.1 GPa, which was then released. The density and the number density are the first potential's, at 300 K, over the 16 of its glasses that stayed amorphous. The neighbours are the second's, at 300 K, over the 16 of its own that stayed amorphous, and its density is given apart, as that hasn't been compared with measurements. The mean coordination counts an atom's neighbours, which lie within 1.18 times the sum of the covalent radii. The neighbours are counted in the same way. The rest are means over small cells of about 79 atoms, which the second potential quenched faster, at its own density. r²SCAN-D3 in the DFT code relaxed the atoms without spin, with the volume held, and HSE06 was run on the result. A gap lies between a cell's highest filled and lowest empty levels at Γ. The gap without tail states leaves about four orbitals per hundred atoms out of each band. The formation energy is from the elements' crystals, with no correction. The quench is many orders of magnitude faster than any real melt's, and the glass has no hydrogen or pores, so a deposited film may be denser or lighter. This composition may crystallise or unmix when it is really melted. The potentials' structures are approximate, which can leave the gaps a little too narrow, and the second's haven't been compared with measurements. No glass with Sb and without Ge was compared with measurements. In such selenides the first potential has given Sb four Se at 2.72 Å, where measured Ge–Ga–Sb–Se glasses have three at 2.58 Å, so its network, and with it the density, may be an artefact.", "check_against_measurements": {"summary": "This method's density was compared with 44 bulk chalcogenide glasses. It was 5% low on average and 12% low at worst, and a change between any two was off by 4.4% (root mean square). Between like glasses of one series it did no better than keeping the volume of an atom constant. The error follows the composition, for a reason that is unchecked. Ge–As–Se glasses with at most 25% Ge and at least 60% Se were 6 to 10% too light and GeS₂ 12%, while selenides with 33 to 40% Ge were within 2%, glasses with Ga within about 3%, and tellurides 0 to 5% too light. The number density is the same quantity over the known mean mass, so it has the same errors. No deposited film was compared, and nor was any gap, formation energy or coordination number.", "properties": {"density": {"bar": "met", "least_change_taken_as_resolved": "13%"}, "number density": {"bar": "met", "least_change_taken_as_resolved": "13%"}}}, "density_g_per_cm3": {"mean": 4.653, "standard_error": 0.008}, "atoms_per_nm3": {"mean": 32.805, "standard_error": 0.059}, "mean_coordination": {"mean": 2.367, "standard_error": 0.004}, "formation_energy_ev_per_atom": {"mean": -0.134, "standard_error": 0.001}, "r2scan_gap_ev": null, "r2scan_gap_without_tail_states_ev": {"mean": 1.649, "standard_error": 0.017}, "hse06_gap_ev": null, "hse06_gap_without_tail_states_ev": {"mean": 2.163, "standard_error": 0.021}, "each_glass_density_g_per_cm3": [4.687, 4.618, 4.663, 4.65, 4.673, 4.64, 4.684, 4.629, 4.666, 4.7, 4.674, 4.651, 4.591, 4.684, 4.585, 4.649], "neighbours": {"Sb": {"Se": {"number": 3.155, "distance_angstrom": 2.664}}, "Si": {"Se": {"number": 4.0, "distance_angstrom": 2.288}}, "Se": {"Sb": {"number": 0.895, "distance_angstrom": 2.664}, "Si": {"number": 0.27, "distance_angstrom": 2.288}, "Se": {"number": 0.868, "distance_angstrom": 2.361}}}, "small_cells": {"asked": 6, "relaxed": 6, "with_hse06": 6, "whose_relaxation_ended_early": 0, "with_crystalline_order": 0}, "second_potentials_density_g_per_cm3": {"mean": 4.563, "standard_error": 0.008}, "notes_on_the_results": {"why_null": "Values of r2scan_gap_ev and hse06_gap_ev that aren't known to be sound are left out."}, "run_times": ["the first learned potential's quench at 0.5 K/ps in LAMMPS, 4 melts to a run, 4 runs (400 atoms): 4,707 to 5,686 s each on 4 vCPUs (AMD EPYC).", "the second learned potential's quench at 0.5 K/ps in LAMMPS, 16 melts to a run: 4,689 s on 16 vCPUs (Intel Xeon).", "the second learned potential's quench of small cells in LAMMPS, 6 cells to a run: 188 s on 8 vCPUs (AMD EPYC).", "r²SCAN-D3 relaxation of the atoms in the DFT code, 6 cells to a run: 624 s on 16 vCPUs (Intel Xeon).", "HSE06 single point, 6 cells to a run: 381 s on 16 vCPUs (Intel Xeon).", "r²SCAN-D3 single point, 6 cells to a run: 61 s on 16 vCPUs (Intel Xeon)."]}